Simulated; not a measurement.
{"formula": "SrCO3", "space_group": "Pmmn", "property": "phonon spectrum", "method": {"name": "harmonic phonons by finite displacements in r²SCAN", "program": "Our DFT code for the forces and phonopy 4.13 for the interpolation, with our own scripts for the force constants and sums", "known_error": "In our tests of r²SCAN, 11 of 136 crystals with a measured structure had an imaginary mode, and in 7 crystals whose lowest mode was at 20i to 73i cm⁻¹, VASP's lay within 9 cm⁻¹ of it."}, "notes": ["The force constants are from frozen waves at 9 distinct wavevectors, on a superlattice that is at least 13 Å across.", "The LO–TO splitting is from Born charges and ε∞ found by perturbation theory in our DFT code with r²SCAN.", "The optical frequencies at Γ are without the shift of the longitudinal modes.", "The zone's boundary is listed only where a wave doubles the cell.", "The dispersion's lines are in the reciprocal axes of the conventional cell, and run from Γ up to the wave that doubles the primitive cell. A point with * is interpolated, which is least sure for the lowest branches, and can make a real mode imaginary. At ζ = 0 the longitudinal modes have their shift for that direction.", "A negative frequency is an imaginary one.", "Wavevectors q are in the reciprocal axes of the conventional cell.", "The remaining notes are on the crystal's structure and ground state.", "The gap in r²SCAN is typically 20 to 30% too narrow, by our tests."], "caution": "Some of these results are doubtful; see the notes after them.", "values": {"has_imaginary_modes": true, "most_imaginary_frequency_cm-1": -65, "most_imaginary_at": "q = (0, 0, 1/2)", "highest_frequency_cm-1": 1557, "optical_frequencies_at_gamma_cm-1": [21, 63, 100, 100, 101, 156, 162, 166, 172, 183, 210, 246, 275, 276, 289, 705, 707, 709, 713, 862, 865, 1086, 1087, 1397, 1409, 1440, 1483], "highest_longitudinal_frequency_at_gamma_cm-1": 1557, "frequencies_at_zone_boundary_cm-1": {"q = (0, 0, 1/2)": [-65, -15, 20, 86, 89, 122, 128, 175, 179, 180, 190, 202, 235, 245, 266, 278, 283, 284, 683, 686, 706, 708, 863, 866, 1086, 1089, 1420, 1442, 1488, 1554], "q = (0, 1/2, 1/2)": [-46, -46, 65, 65, 113, 113, 151, 151, 214, 214, 217, 217, 222, 222, 272, 272, 274, 274, 683, 683, 720, 720, 865, 865, 1084, 1084, 1461, 1461, 1493, 1493], "q = (1/2, 0, 0)": [22, 22, 46, 46, 108, 108, 153, 153, 168, 168, 203, 203, 211, 211, 252, 252, 263, 263, 707, 707, 710, 710, 870, 870, 1087, 1087, 1419, 1419, 1445, 1445], "q = (0, 1/2, 0)": [43, 43, 81, 81, 95, 95, 155, 155, 168, 168, 186, 186, 215, 215, 282, 282, 283, 283, 708, 708, 714, 714, 863, 863, 1084, 1084, 1404, 1404, 1529, 1529], "q = (1/2, 1/2, 0)": [66, 66, 89, 89, 127, 127, 155, 155, 174, 174, 187, 187, 240, 240, 260, 260, 281, 281, 707, 707, 712, 712, 864, 864, 1085, 1085, 1407, 1407, 1487, 1487], "q = (1/2, 1/2, 1/2)": [69, 69, 110, 110, 143, 143, 148, 148, 210, 210, 214, 214, 233, 233, 242, 242, 273, 273, 683, 683, 720, 720, 866, 866, 1084, 1084, 1454, 1454, 1472, 1472], "q = (1/2, 0, 1/2)": [75, 75, 106, 106, 137, 137, 159, 159, 185, 185, 205, 205, 209, 209, 229, 229, 298, 298, 684, 684, 707, 707, 868, 868, 1087, 1087, 1454, 1454, 1477, 1477]}, "dispersion_cm-1": {"(ζ, 0, 0)": {"ζ = 0": [0, 0, 0, 21, 100, 100, 101, 156, 162, 166, 172, 183, 209, 244, 246, 275, 276, 289, 705, 707, 709, 713, 865, 875, 1086, 1087, 1397, 1409, 1440, 1483], "ζ = 1/4*": [-42, 32, 44, 68, 88, 108, 135, 154, 160, 162, 182, 183, 212, 245, 247, 267, 271, 272, 706, 707, 709, 712, 866, 874, 1087, 1087, 1403, 1419, 1435, 1472], "ζ = 7/24*": [-44, 36, 46, 76, 83, 109, 146, 154, 158, 163, 183, 185, 212, 245, 246, 264, 266, 271, 706, 707, 709, 712, 867, 873, 1086, 1087, 1406, 1423, 1433, 1468], "ζ = 1/2": [22, 22, 46, 46, 108, 108, 153, 153, 168, 168, 203, 203, 211, 211, 252, 252, 263, 263, 707, 707, 710, 710, 870, 870, 1087, 1087, 1419, 1419, 1445, 1445]}, "(0, ζ, 0)": {"ζ = 0": [0, 0, 0, 21, 63, 100, 100, 101, 156, 166, 172, 183, 210, 214, 275, 276, 289, 301, 705, 709, 712, 713, 862, 865, 1086, 1087, 1397, 1440, 1483, 1547], "ζ = 1/4*": [27, 29, 50, 71, 95, 100, 108, 141, 163, 166, 172, 190, 203, 222, 278, 278, 286, 292, 706, 710, 710, 716, 862, 865, 1084, 1088, 1396, 1424, 1505, 1542], "ζ = 1/2": [43, 43, 81, 81, 95, 95, 155, 155, 168, 168, 186, 186, 215, 215, 282, 282, 283, 283, 708, 708, 714, 714, 863, 863, 1084, 1084, 1404, 1404, 1529, 1529]}, "(0, 0, ζ)": {"ζ = 0": [0, 0, 0, 21, 63, 100, 100, 101, 156, 162, 172, 183, 210, 246, 275, 276, 289, 290, 705, 707, 709, 715, 862, 865, 1086, 1087, 1397, 1409, 1483, 1557], "ζ = 1/4*": [-52, 19, 49, 49, 92, 109, 113, 135, 169, 170, 182, 226, 230, 235, 258, 273, 282, 286, 696, 702, 704, 708, 863, 866, 1085, 1089, 1415, 1421, 1486, 1556], "ζ = 1/2": [-65, -15, 20, 86, 89, 122, 128, 175, 179, 180, 190, 202, 235, 245, 266, 278, 283, 284, 683, 686, 706, 708, 863, 866, 1086, 1089, 1420, 1442, 1488, 1554]}}, "density_of_states": {"bin_width_cm-1": 100, "percent_of_modes": [13, 22, 24, 0, 0, 0, 4, 9, 7, 0, 7, 0, 0, 0, 11, 2], "percent_imaginary": 1.1}, "mean_frequency_cm-1": null, "zero_point_energy_meV_per_atom": null, "vibrational_entropy_J_per_K_mol_atoms": null, "isochoric_heat_capacity_J_per_K_mol_atoms": null}, "measured": ["Measured on SrCO3 (Pnma): highest zone-centre phonon 1546 cm⁻¹ (298 K, Raman spectroscopy)."], "structure": {"origin_choice": 2, "cell": {"a": 5.014, "b": 5.212, "c": 4.449}, "sites": [["Sr", "2a", 0.25, 0.25, 0.1191], ["C", "2b", 0.25, 0.75, 0.4941], ["O", "2b", 0.25, 0.75, 0.2034], ["O", "4e", 0.25, 0.5356, 0.6361]], "relaxed_in": "r²SCAN", "starting_structure": "a calculated one from the Open Quantum Materials Database"}, "ground_state": {"method": "r²SCAN", "program": "our DFT code", "energy_above_hull_meV_per_atom": 91, "magnetic_order": "none"}, "notes_on_the_results": {"notes": ["There are imaginary modes at 2 of the 9 wavevectors that were calculated. The lowest calculated mode is 65i cm⁻¹ at q = (0, 0, 1/2). It has 80% of its kinetic energy on O and 18% on C, and moves the atoms mostly along a. So the crystal would distort at 0 K, unless zero-point motion prevents it. Heat can make such a structure stable, which harmonic phonons can't show.", "The sums over the modes don't count as values, since they need every mode to be real. With every imaginary mode, which is 1.1% of all, taken as a real one of the same size, the sums over the zone give a mean frequency of 521 cm⁻¹, a zero-point energy of 96.9 meV per atom, and at 298 K an entropy of 21.2 and a heat capacity of 16.2 J/(K·mol of atoms). The lowest gap in the spectrum runs from 301 to 683 cm⁻¹.", "The remaining notes are on the crystal's structure and ground state.", "The crystal lies 91 meV per atom above another structure of this formula, a measured one (COD 9008198) in space group Pnma."]}, "run_times": {"this_property": ["Our DFT code, r²SCAN single point, 44 runs: from 9 s (10 atoms, 128 k-points) to 27 s (20 atoms, 64 k-points) on 4 vCPUs, summing to 15 min.", "Our DFT code, r²SCAN single point, 15 runs (40 atoms, 32 k-points): 15 to 23 s each on 16 vCPUs, summing to 4.8 min.", "Our DFT code, r²SCAN DFPT permittivity and Born charges with their ground state (10 atoms, 96 k-points, further k-points of its own for the field's response): 8 s on 16 vCPUs (AMD EPYC).", "phonopy, phonon spectrum and thermal properties from given force constants (10 atoms): 2 s on 4 vCPUs (Intel Xeon).", "phonopy, phonon density of states from given force constants (10 atoms): 2 s on 4 vCPUs (Intel Xeon).", "phonopy, phonon dispersion from given force constants (10 atoms): 2 s on 4 vCPUs (Intel Xeon).", "Together these used 2.4 vCPU-hours."]}}